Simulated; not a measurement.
{"formula": "BaTa2O6", "space_group": "P-31m", "property": "point defect", "of": {"defect": "Ta vacancy"}, "method": {"name": "r²SCAN supercell at one k-point, searched from several starting structures in PBEsol, corrected for its size, and set against HSE06's band edges", "program": "VASP 6.6.1, with our DFT code for the band edges and the permittivity, and pydefect 0.10.1 for the correction", "known_error": "This sort of defect wasn't checked systematically, but donors' levels deeper than 0.1 eV were 0.4 eV from measured ones on average, and anion vacancies' 0.6 eV, and localised holes were up to 0.8 eV too deep; formation energies were 0.5 eV off for Schottky and Frenkel pairs, nearly all in halides, and a like calculation of neutral oxygen vacancies was 0.8 eV off."}, "notes": ["Charges from +3 to −5 were calculated, in a supercell of 72 atoms whose images lie 10.7 Å apart. There, at one mean-value k-point, away from Γ, VASP relaxed 68 defect structures with PBEsol, and then, with r²SCAN, the best at each charge that the defect held. A relaxation stops, often at its first step in the second functional, once it is predicted to gain under 4 meV more in the first or 8 meV in the second, and that gain is counted. One that runs out of steps may have up to 50 meV left. The size correction (after Kumagai and Oba) uses a static permittivity of 9.5 to 18.3 by axis.", "The remaining notes are on the crystal's structure and ground state.", "In a wide-gap oxide of Ti, V, Nb, Ta, Mo or W, the gap in r²SCAN is typically 0 to 15% below the measured edge of absorption, by our tests."], "structure": {"cell": {"a": 5.351, "c": 5.679}, "sites": [["Ba", "1a", 0, 0, 0], ["Ta", "2d", "1/3", "2/3", 0.5], ["O", "6k", 0.3953, 0, 0.303]], "relaxed_in": "r²SCAN", "starting_structure": "a calculated one from the Alexandria database"}, "values": {"host_band_gap_eV": 5.93, "stable_charges": null, "transition_levels": [{"charges": "+3/+2", "above_valence_band_eV": 0.25, "below_conduction_band_eV": 5.68}, {"charges": "+2/+1", "above_valence_band_eV": null, "below_conduction_band_eV": null}, {"charges": "+1/0", "above_valence_band_eV": null, "below_conduction_band_eV": null}, {"charges": "0/-1", "above_valence_band_eV": 1.96, "below_conduction_band_eV": 3.97}, {"charges": "-1/-2", "above_valence_band_eV": 2.72, "below_conduction_band_eV": 3.21}, {"charges": "-2/-3", "above_valence_band_eV": null, "below_conduction_band_eV": null}, {"charges": "-3/-4", "above_valence_band_eV": null, "below_conduction_band_eV": null}, {"charges": "-4/-5", "above_valence_band_eV": 3.69, "below_conduction_band_eV": 2.24, "kind": "hole localised at the defect"}], "formation_energy_with_fermi_level_at_valence_band_top_eV": {"+3": 4.09, "+2": 4.34, "+1": null, "0": 6.67, "-1": 8.63, "-2": 11.35, "-3": null, "-4": 17.04, "-5": 20.73}, "formation_energy_with_fermi_level_in_mid_gap_eV": null, "growth_for_these_energies": {"favours_the_defect": "most", "chemical_potentials_from_elements_at_0_K_eV": {"Ta": -8.48}, "in_equilibrium_with": ["O₂ gas at 1000 K and 1 bar", "solid Ba₅Ta₄O₁₅ from the Materials Project"]}, "opposite_growth": {"chemical_potentials_from_elements_at_0_K_eV": {"Ta": -0.41}, "in_equilibrium_with": ["solid Ba₃Ta₅O₁₅ from the Materials Project", "solid Ba₂Ta₁₅O₃₂ from the Materials Project"], "adds_to_formation_energy_eV": 8.07}, "unpaired_electrons": {"+3": 2, "+2": 1, "+1": 0, "0": 1, "-1": 0, "-2": 1, "-3": 0, "-4": 1, "-5": 0}}, "ground_state": {"method": "r²SCAN", "program": "our DFT code", "energy_above_hull_meV_per_atom": 17, "magnetic_order": "none"}, "notes_on_the_results": {"notes": ["Aligned by the mean electrostatic potential, HSE06's valence-band top lies 0.71 eV below r²SCAN's, and its conduction-band bottom 0.39 eV above r²SCAN's, whose gap is 4.84 eV with the supercell's settings. These values leave out spin–orbit coupling, which narrows the ground state's gap by 0.05 eV. Unless it is said below, a deep level stays put while those edges move, so its depth changes by that edge's shift.", "The charges' crossing (−2/−5) lies 3.13 eV above the valence-band top. At the level (−4/−5) the hole is localised on a single O (one with 2 Ba and 1 Ta neighbours). Its energy is taken from the orbital that it empties, in the distorted cell with that orbital filled, since r²SCAN would spread it out, and moves with the valence-band top from r²SCAN to HSE06.", "At a charge of −5, its 6 nearest O (at first 1.99 Å away) move about 0.3 Å outwards. At a charge of −2, with one unpaired electron and 89% of the atoms' spin on two O, its 6 nearest O (at first 1.99 Å away) move by up to 0.5 Å outwards and 0.4 Å inwards, and two O have formed a bond of 1.36 Å. At a charge of −1, one O atom nearby moves 1.8 Å, into the empty site, and then has 2 O at 1.46 to 1.50 Å. At a charge of 0, with one unpaired electron and 74% of the atoms' spin on two O, one O atom nearby moves 2.0 Å, into the empty site, and then has 2 O at 1.37 Å. At a charge of +2, with one unpaired electron and 90% of the atoms' spin on three O, one O atom nearby moves 1.6 Å towards the site, and then has 2 O at 1.36 Å, while 2 other O atoms move 0.8 to 1.4 Å, and 5 atoms have between them formed 3 O–O bonds of 1.36 to 1.50 Å. At a charge of −4 the defect has the localised hole. 74% of its orbital is on one O, with 16% in all on two more O nearby. The first O's bond to Ta, of 1.85 Å, lengthens by 0.14 Å, and its 2 bonds to Ba, of 2.53 to 2.74 Å, lengthen by between 0.10 and 0.13 Å.", "At a charge of +1 it or the atoms near it can rearrange, but the best such structure that was found misses being stable by 0.35 eV where it comes nearest: one O atom nearby moves 1.6 Å towards the site, and then has 2 O at 1.45 to 1.51 Å, while one other O atom moves 1.2 Å away from the site, and 5 atoms have between them formed 3 O–O bonds of 1.45 to 1.51 Å.", "The following capture's numbers are only for information, and aren't settled, since the energy of one of its two charges isn't. At a charge of −3 the defect can capture a hole from the valence-band top, which frees 3.03 eV. The atoms then move, by 5.1 amu^½ Å in mass-weighted distance, and give 1.23 eV to phonons, so the emission peaks at 1.80 eV. Of that relaxation, 0.50 eV is the correction for the cell's size, mostly for the ions' polarisation beyond it. The motion and its forces are only those within the cell. By the forces that set off that motion, the phonons' mean energy is 47 meV, and so the Huang–Rhys factor is 26. That makes the band 0.57 eV wide at half its height in the cold, and 0.67 eV at 300 K. The two states' parabolas cross 0.66 eV up, which is the classical barrier to capture without light. Any error in HSE06's gap passes into these energies. This capture is at the level (−2/−3), 3.03 eV above the valence-band top and 2.91 eV below the conduction-band bottom. That isn't among the levels above, since the state at a charge of −3 misses being stable by 0.18 eV where it comes nearest. In that state, its 6 nearest O (at first 1.99 Å away) move by up to 0.5 Å outwards and 0.3 Å inwards, and two O have formed a bond of 1.49 Å.", "At a charge of −1 at least one starting structure didn't settle, or rearranged the whole cell, and is left out. At a charge of −3 or above, the vacancy's holes can bond the anions around it in many ways. So further starting structures brought those anions together, or moved one towards the empty site. The most promising new structures, if any, were also relaxed in r²SCAN, and count where it finds them clearly lower. A still lower one isn't ruled out. That near the valence-band top, and at so high a charge, (+3/+2) may not lie in the gap at all, given the error of the correction for the cell's size. At a charge of −5 the correction for the cell's size is 4.7 eV. It takes the charge as a point, and hasn't been tested here at so high a charge, so what rests on that state is less sure than usual.", "The closed shell at a charge of +1 came out unstable beside a stable open one, from whose structure it wasn't started. So a lower form or spin of it may have been missed, and its energy and levels aren't settled. The closed shell at a charge of −3 came out unstable beside a stable open one, from whose structure it wasn't started. So a lower form or spin of it may have been missed, and its energy and levels aren't settled. That charge may be the lowest in mid-gap, so the energy there isn't settled. By this method a hole also traps itself in the perfect crystal, by 0.75 eV, so no more than the rest of its depth binds it to the defect.", "These numbers aren't settled, and are only for information. The charges that came out stable are +3, +2, 0, −1, −2, −4 and −5. With the Fermi level at the valence-band top, the formation energy came out at 5.85 eV at a charge of +1 and 14.38 eV at −3. Counted from the valence-band top, the runs put the level (+2/0) at 1.16 eV and the level (−2/−4) at 2.84 eV. In mid-gap the formation energy came out at 5.18 eV.", "O₂ is taken as no richer than at 1000 K and 1 bar, and all else is at 0 K. With the Fermi level less than 1.79 eV below the conduction-band bottom its energy is below zero, so it would form until it had pushed the Fermi level back.", "The size correction reaches 4.7 eV, so the energy at a charge of −3 and −5 is less sure. The level (+3/+2) lies inside r²SCAN's own valence band, and would leave the gap if it moved with that edge to HSE06's. By this method, the last hole at a charge of +3 is bound hardly more deeply, if at all, than one that traps itself in the perfect crystal, which gains 0.75 eV with its self-interaction avoided. So it may belong or pass to the host, and that charge may not be stable. Its structure at a charge of +3 isn't described here, and may differ by bonds that are broken or made. Only the nearest neighbours are listed, so longer bonds may be left out. In such a compound of Ta, HSE06's gap may be too wide as well as too narrow, and the levels' depths err with it. The edges' error also passes into the formation energies of charged states, and of those with a shallow or localised carrier.", "The remaining notes are on the crystal's structure and ground state.", "The crystal lies 17 meV per atom above another structure of this formula, one built by analogy with a form of BaNb₂O₆, in space group Pbam."]}, "run_times": {"this_property": ["Our DFT code, r²SCAN single point (9 atoms, 81 k-points): 4 s on 4 vCPUs (AMD EPYC 9R45).", "Our DFT code, HSE06 single point with band energies (9 atoms, 4×4×4 k-mesh, bands at 5 k-points): 67 s on 16 vCPUs (Intel Xeon).", "Our DFT code, r²SCAN single point with band energies (9 atoms, 180 k-points, bands at 4 k-points): 8 s on 4 vCPUs (Intel Xeon 6975P-C).", "Our DFT code, r²SCAN DFPT Γ-point phonons, permittivity and Born charges with their ground state (9 atoms, 81 k-points, further k-points of its own for the field's response): 13 s on 16 vCPUs (AMD EPYC).", "pydefect, finite-size charge corrections, 85 runs: 2 to 5 s each on 4 vCPUs, summing to 3.8 min.", "Its runs, timed or not, include those on the perfect crystal, and any on an element, but not those behind its hull of competing phases."]}}